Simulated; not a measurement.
{"formula": "Ra3ZnNb2O9", "space_group": "P-3m1", "property": "electric field gradients and quadrupole couplings", "method": {"name": "r²SCAN", "program": "dft", "known_error": "In our tests on 74 crystals, 83 quadrupole couplings of various elements lay typically 10% from the measured ones, and within 25% four times in five, though small ones can be far off."}, "notes": ["The gradients are for atoms at rest. Vzz is the tensor's principal value of largest size. A coupling is the size of eQVzz/h, for the isotope's tabulated quadrupole moment Q (Stone, IAEA, INDC(NDS)-0833, 2021). A site's number counts its element's sites in the structure's order.", "We haven't compared a gradient at Ra1 and Ra2 with measurement, so the known error doesn't cover it.", "The values leave out spin–orbit coupling.", "The remaining notes are on the crystal's structure and ground state.", "Nearly all the compounds of Ra from which the hull is built are copies of like elements' compounds, so a missing competing phase is likelier than usual.", "In a wide-gap oxide of Ti, V, Nb, Ta, Mo or W, the gap in r²SCAN is typically 0 to 15% below the measured edge of absorption, by our tests."], "values": {"sites": {"Ra1": {"Vzz_1e21_V_per_m2": 1.05, "asymmetry": 0.0}, "Ra2": {"Vzz_1e21_V_per_m2": 0.013, "asymmetry": 0.0}, "Zn": {"Vzz_1e21_V_per_m2": -0.39, "asymmetry": 0.0, "isotope": "67Zn", "quadrupole_coupling_size_MHz": 1.15, "highest_NQR_line_MHz": 0.346}, "Nb": {"Vzz_1e21_V_per_m2": 0.86, "asymmetry": 0.0, "Vzz_axis": "along c", "isotope": "93Nb", "quadrupole_coupling_size_MHz": 6.69, "highest_NQR_line_MHz": 1.12}, "O1": {"Vzz_1e21_V_per_m2": 2.52, "asymmetry": 0.08, "isotope": "17O", "quadrupole_coupling_size_MHz": 1.56, "highest_NQR_line_MHz": 0.468}, "O2": {"Vzz_1e21_V_per_m2": 2.48, "asymmetry": 0.0, "isotope": "17O", "quadrupole_coupling_size_MHz": 1.53, "highest_NQR_line_MHz": 0.46}}}, "structure": {"cell": {"a": 5.867, "c": 7.205}, "sites": [["Ra", "1a", 0, 0, 0], ["Ra", "2d", "1/3", "2/3", 0.3351], ["Zn", "1b", 0, 0, 0.5], ["Nb", "2d", "1/3", "2/3", 0.8238], ["O", "3e", 0.5, 0, 0], ["O", "6i", 0.1739, 0.8261, 0.6776]], "relaxed_in": "r²SCAN", "starting_structure": "a guess, made by putting other elements into another crystal's structure, with its cell estimated from like compounds, by learned potentials and a fit to DFT's volumes"}, "ground_state": {"method": "r²SCAN", "program": "dft", "energy_above_hull_meV_per_atom": 0, "magnetic_order": "none"}, "notes_on_the_results": {"notes": ["By Löwdin's projections, Nb's d orbitals hold 3.09 electrons, and dxy + dx²−y² − (dxz + dyz)/2 − dz² is +0.01, with z along the axis of Vzz. These counts move charge from anions to cations, so they compare only between sites with like neighbours, and to about 0.03 electron. A positive imbalance makes Vzz more positive, but uneven p orbitals, which aren't counted, often outweigh it."]}, "run_times": {"this_property": ["r²SCAN single point with electric field gradients (15 atoms, 240 k-points): 27 s on 4 vCPUs (Intel Xeon).", "r²SCAN single point (15 atoms, 240 k-points): 34 s on 4 vCPUs (Intel Xeon).", "Together these used 4.1 vCPU-minutes."]}}